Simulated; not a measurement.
{"formula": "Ce2NpHfN6", "space_group": "P2_1/c", "property": "Bader charges", "method": {"name": "r²SCAN, with Bader's analysis of the density", "program": "our DFT code", "known_error": "In our tests on over 100 crystals, our DFT code's and VASP's mean charges of an element differed by 0.01 e in the median, and by about 0.3 e at most, in perchlorates, where our DFT code's match a calculation with all the electrons."}, "notes": ["A Bader charge is not an oxidation state: in a salt it's usually smaller, and in an alloy it also counts how the atoms share the space.", "Our own script averages the atoms' charges, and gives any maximum of the density on a bond between two like atoms of a non-metal or metalloid to those atoms.", "The values leave out spin–orbit coupling.", "The remaining notes are on the crystal's structure and ground state.", "A partly filled 5f shell has several states in r²SCAN, and a calculation can end in one that is up to 0.1 eV per atom above the lowest, with another gap and another ranking of the magnetic orders.", "The ground state's moments on neptunium are the spins alone, without the orbital moments that spin–orbit coupling brings. The real moments on neptunium, and their order, may be quite different, or they may vanish.", "r²SCAN puts the filled 5f levels of neptunium too high and the empty ones too low, so the real gap may be much wider than r²SCAN's.", "With spin–orbit coupling a gap in r²SCAN is usually too narrow, so it needn't be nearer the real one than the gap without.", "r²SCAN can choose the wrong magnetic order, or give one to a crystal that really has none."], "caution": "The crystal's structure or ground state is in some doubt; see the notes after the results.", "values": {"mean_charges_e": {"Ce": 2.08, "Np": 2.35, "Hf": 2.43, "N": -1.49}, "mean_basin_volumes_Å3": {"Ce": 16.6, "Np": 14.1, "Hf": 10.5, "N": 13.2}}, "structure": {"cell": {"a": 5.714, "b": 5.821, "c": 10.02, "beta": 124.51}, "sites": [["Ce", "4e", 0.2388, 0.0435, 0.7474], ["Np", "2a", 0, 0, 0], ["Hf", "2d", 0.5, 0, 0.5], ["N", "4e", 0.1308, 0.1974, 0.4362], ["N", "4e", 0.2375, 0.6901, 0.439], ["N", "4e", 0.3718, 0.0435, 0.2505]], "relaxed_in": "r²SCAN", "starting_structure": "a calculated one from the Alexandria database"}, "ground_state": {"method": "r²SCAN", "program": "our DFT code", "energy_above_hull_meV_per_atom": 22, "magnetic_order": "antiferromagnetic"}, "notes_on_the_results": {"notes": ["The remaining notes are on the crystal's structure and ground state.", "The ground state's band edges weren't searched for again with spin–orbit coupling, so its gap with that may be too wide."]}, "run_times": {"this_property": ["Our DFT code, r²SCAN single point with Bader charges (40 atoms, 80 k-points, spin-polarised): 4.5 min on 16 vCPUs (Intel Xeon)."]}}